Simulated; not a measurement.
{"material": "P4/mmm BaNb₄O₆(001) on I4₁/amd Mo₂N(001)", "family": "joints between two conductors", "design": {"substrate": "Mo2N", "film": "BaNb4O6", "fit": 1}, "method": "One abrupt interface between two stoichiometric slabs in vacuum, at 0 K, with the film strained to the substrate. Indices are on the axes of each space group's standard setting. Each crystal was relaxed beforehand in r²SCAN+rVV10 in VASP. The learned potential PET-MAD ranked its faces and endings, and with D3 chose the arrangement, and but for magnetic metals and some other magnets set the film's thinning and inner displacements and each slab's far face, which DFT holds as they are. r²SCAN+rVV10 in our DFT code (PAW, 480 eV, dipole correction) relaxed up to 6 Å on each side of the interface, and the same atoms of each slab alone, for up to three pairs of endings. The values are those of the pair with the highest work of separation less the cost of its two cuts, which is the potential's less what the bare slabs gain in DFT.", "check_against_measurements": {"summary": "The works were compared with published values for 30 pairs. The 6 pairs of solid elements, whose values rest on estimated surface energies, were 0.27 J/m² off (root mean square), but the 24 of a metal on a carbide, nitride or boride, mostly measured as liquid drops and then raised by 28% (the median by which the solid metals' calculated surface energies exceed their liquids' measured surface tensions), were 1.3 J/m² too high on average, and their differences hardly beat predicting none (1.15 against 1.26 J/m²). The work functions of 41 faces, nearly all of elements, were 0.31 eV off, and 0.11 eV too low on average. Works between other compounds, and the distance, are unchecked. About a fifth of the library was added after this comparison: most of its magnets, ordered alloys and semimetals, every crystal of over 24 atoms, and those with Pr, Nd or a noble gas.", "properties": {"work of separation": {"bar": "missed, with an error in a change of 1.18 J/m², against a bar of 0.45 and 1.44 for predicting no change", "least_change_taken_as_resolved": "1.45 J/m²"}, "contact potential": {"bar": "missed, with an error in a change of 0.41 eV, against a bar of 0.30 and 0.82 for predicting no change", "least_change_taken_as_resolved": "0.45 eV"}}}, "warnings": ["Nothing tests how far the two crystals would react in time, or whether this interface could be grown. Other faces, endings or oxygen contents can give very different values."], "substrate": {"formula": "Mo2N", "space_group": "I4_1/amd", "lattice_lengths_A": [4.255, 4.255, 7.913], "face": "(001)", "cells_in_the_ending": 1, "outer_planes_before_relaxing": "Mo₂N, Mo₂N at 2.1 Å", "on_the_relaxed_bare_face": "each element's outermost atom lies at a depth of 0.0 Å for N and 0.3 Å for Mo", "bare_work_function_eV": 3.76}, "film": {"formula": "BaNb4O6", "space_group": "P4/mmm", "lattice_lengths_A": [4.181, 4.181, 8.195], "face": "(001)", "cells_in_the_ending": 1, "outer_planes_before_relaxing": "NbO₂, Nb₂O at 2.1 Å", "on_the_relaxed_bare_face": "each element's outermost atom lies at a depth of 0.0 Å for O, 0.1 Å for Nb and 6.1 Å for Ba", "note": "The lattice lengths are the unstrained crystal's, and the bare levels the strained film's.", "bare_work_function_eV": 3.35}, "fit": "1 cell of BaNb₄O₆(001) on 1 of Mo₂N(001), with [010] along [100], in 18.1 Å² and 40 atoms; the film is strained by +1.8% and +1.8% in the plane and −1.2% along its normal", "values": {"work_of_separation_J_per_m2": 3.23, "shortest_distance_across_A": 2.1, "contact_potential_eV": -0.41}, "standard_errors": {}, "definitions": {"work_of_separation_J_per_m2": "The energy to part the interface into two relaxed slabs, with the film still strained.", "shortest_distance_across_A": "The shortest distance between an atom of the substrate and one of the film.", "contact_potential_eV": "The film's work function less the substrate's, on the bare faces that join."}, "search": ["the learned potential PET-MAD, with D3's dispersion, relaxed 32 placings of 2 pairs of endings, and has a work of separation of 3.28 J/m² for this one", "Mo₂N ends, before relaxing and in one cell of its face, in Mo₂N, Mo₂N at 2.1 Å", "BaNb₄O₆ ends, before relaxing and in one cell of its face, in NbO₂, Nb₂O at 2.1 Å"], "other_endings": [], "bonding": "shortest distance across 2.10 Å (O–Mo, the film's atom first); contacts within 1.17 times their covalent radii and 0.7 Å of both atoms' shortest: O–Mo 11.0 per nm² at 2.10–2.13 Å", "structure": {"cell_A": [[4.255, 0.0, 0.0], [0.0, 4.255, 0.0], [0.0, 0.0, 40.32]], "symbols": "Mo N Mo Mo N Mo Mo N Mo Mo N Mo Mo N Mo Mo N Mo Ba O O O Nb Nb Nb O Nb O O Ba O O O Nb Nb Nb O Nb O O", "substrate_atoms": 18, "positions_from_the_learned_potential_A": [[2.1, 2.26, 7.26], [4.23, 2.05, 6.96], [4.24, 4.22, 7.3], [2.1, 0.01, 9.01], [2.09, 2.11, 9.25], [4.23, 2.08, 9.13], [4.22, 0.02, 11.06], [2.08, 0.0, 11.14], [2.14, 2.13, 11.32], [4.24, 2.13, 12.93], [0.08, 4.25, 13.15], [2.2, 4.25, 13.2], [2.18, 2.13, 15.15], [0.05, 2.13, 14.97], [0.08, 0.0, 15.25], [2.2, 0.0, 17.03], [2.21, 2.13, 17.19], [0.08, 2.12, 17.06], [2.2, 2.13, 33.22], [0.07, 0.01, 33.36], [0.08, 2.13, 31.45], [2.2, 0.01, 31.45], [0.08, 0.01, 31.35], [0.08, 2.13, 29.33], [2.2, 0.01, 29.33], [2.2, 2.13, 29.36], [0.08, 0.01, 27.34], [0.08, 2.13, 27.24], [2.2, 0.0, 27.24], [2.2, 2.13, 25.29], [0.08, 0.01, 25.29], [0.08, 2.13, 23.35], [2.21, 4.26, 23.34], [0.08, 0.01, 23.24], [0.08, 2.12, 21.27], [2.22, 0.0, 21.27], [2.21, 2.13, 21.24], [0.08, 0.01, 19.16], [0.08, 2.13, 19.17], [2.21, 0.0, 19.14]], "relaxed_positions_A": [[2.1, 2.26, 7.26], [4.23, 2.05, 6.96], [4.24, 4.22, 7.3], [2.1, 0.01, 9.01], [2.09, 2.11, 9.25], [4.23, 2.08, 9.13], [4.22, 0.02, 11.06], [2.08, 0.0, 11.14], [2.14, 2.13, 11.32], [4.24, 2.13, 12.95], [0.02, 4.25, 13.16], [2.16, 4.25, 13.22], [2.13, 2.13, 15.11], [0.01, 2.12, 14.99], [0.07, -0.0, 15.27], [2.19, -0.0, 17.02], [2.2, 2.13, 17.17], [0.07, 2.12, 17.09], [2.2, 2.13, 33.23], [0.06, 0.0, 33.37], [0.07, 2.13, 31.46], [2.2, -0.0, 31.46], [0.07, 0.0, 31.35], [0.07, 2.12, 29.34], [2.2, -0.0, 29.34], [2.2, 2.13, 29.37], [0.07, -0.0, 27.35], [0.07, 2.13, 27.25], [2.2, -0.0, 27.25], [2.2, 2.13, 25.3], [0.07, -0.0, 25.3], [0.07, 2.13, 23.35], [2.2, 4.25, 23.34], [0.07, 0.0, 23.23], [0.07, 2.13, 21.26], [2.19, -0.0, 21.26], [2.2, 2.13, 21.22], [0.07, 0.0, 19.14], [0.07, 2.13, 19.18], [2.2, -0.0, 19.15]], "largest_force_eV_per_A": 0.073}, "run_times": ["structure search with the learned potential PET-MAD and D3 (40 atoms): 107 s on 16 vCPUs (AMD EPYC).", "r²SCAN+rVV10 relaxation of a slab in our DFT code, 3 runs (18 to 40 atoms): 36 to 65 s each on 16 vCPUs (AMD EPYC).", "r²SCAN+rVV10 single point of a slab in our DFT code, 3 runs (18 to 40 atoms): 10 to 96 s each on 16 vCPUs (AMD EPYC, Intel Xeon)."]}